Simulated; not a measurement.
{"formula": "Cu2Au5", "space_group": "C2/c", "property": "plasma frequency and Fermi velocity", "method": {"name": "r²SCAN", "program": "The DFT code and BoltzTraP2 26.3.1", "known_error": "In our tests on 28 metals, its plasma frequencies missed the measured ones by 13% in the median and were mostly too high, most of all in the magnets Fe and FeSn, at 1.7 and 2.6 times the measured."}, "notes": ["BoltzTraP2 interpolated the bands from 5772 irreducible k-points. The sums over the Fermi surface are at 300 K, without spin–orbit coupling. The plasma frequency is Drude's, unscreened. All electrons are taken to have one mean free path λ, which isn't calculated. Correlations that make electrons heavier are left out."], "structure": {"cell": {"a": 12.762, "b": 4.788, "c": 7.34, "beta": 93.38}, "sites": [["Cu", "8f", 0.0733, 0.1846, 0.1047], ["Au", "4e", 0, 0.7074, 0.25], ["Au", "8f", 0.1295, 0.3154, 0.4566], ["Au", "8f", 0.2153, 0.173, 0.8221]], "relaxed_in": "r²SCAN", "starting_structure": "a calculated one from the Alexandria database"}, "values": {"plasma_frequency_eV": 7.52, "rms_fermi_velocity_1e5_m_per_s": 10.8, "resistivity_times_mean_free_path_1e-16_ohm_m2": 9.76, "lowest_plasma_frequency_eV": 7.13, "highest_plasma_frequency_eV": 7.75, "resistivity_times_mean_free_path_along_best_axis_1e-16_ohm_m2": 9.16, "resistivity_times_mean_free_path_along_worst_axis_1e-16_ohm_m2": 11.2}, "ground_state": {"method": "r²SCAN", "program": "dft", "energy_above_hull_meV_per_atom": 29, "magnetic_order": "none"}, "notes_on_the_results": {"notes": ["The plasma frequency is 7.75 eV at 16° from [10−1], 7.68 along b and 7.13 at 14° from [101], with a root mean square of 7.52. On their own k-mesh, these sums have 0.29 states per eV and atom at the Fermi level.", "The resistivity times λ is 9.16 × 10⁻¹⁶ Ω m² at 14° from [10−1], 9.20 along b and 11.2 at 16° from [101], with a harmonic mean of 9.76."]}, "run_times": {"this_property": ["r²SCAN single point with band energies, 21 runs (14 atoms, 225 k-points): from 36 s (bands at 102 k-points) to 1.7 min (bands at 642 k-points) on 16 vCPUs (Intel Xeon), summing to 23 min.", "BoltzTraP2, band interpolation and Boltzmann transport, 4 runs (14 atoms, 7 bands): from 14 s (102 irreducible k-points) to 31 s (1,990 irreducible k-points) on 4 vCPUs (AMD EPYC), summing to 85 s.", "BoltzTraP2, band interpolation and Boltzmann transport (14 atoms, 7 bands, 5,772 irreducible k-points): 1.7 min on 32 vCPUs (AMD EPYC).", "Together these used 7.1 vCPU-hours."]}}